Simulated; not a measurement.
{"formula": "Si2(CN2)N2", "space_group": "Aea2", "property": "point defect", "of": {"defect": "As on Si's site"}, "method": {"name": "DD-RSH-CAM supercell at one k-point, with the atoms relaxed from where r²SCAN left them after a search in PBEsol, and corrected for its size, with r²SCAN's changes of energy in a larger supercell of 168 atoms", "program": "VASP 6.6.1, with our DFT code for the band gap and the permittivities, and pydefect 0.10.1 for the correction", "known_error": "Seventeen donors' levels were 0.19 eV from measured ones on average, but the six deeper than 0.1 eV were 0.4 off and the worst 1.7; those tests had no larger supercell and no relaxation in the hybrid."}, "notes": ["Charges from +1 to −3 were calculated, in a supercell of 84 atoms whose images lie 10.9 Å apart. There, at one mean-value k-point, away from Γ, VASP relaxed 26 defect structures with PBEsol, and then, with r²SCAN, the best at each charge that the defect held. A relaxation stops, often at its first step in the second functional, once it is predicted to gain under 4 meV more in the first or 8 meV in the second, and that gain is counted. One that runs out of steps may have up to 50 meV left. The size correction (after Kumagai and Oba) uses a static permittivity of 4.9 to 8.8 by axis.", "Only the nearest neighbours are listed, so longer bonds may be left out.", "The remaining notes are on the crystal's structure and ground state.", "The gap in r²SCAN is typically 20 to 30% too narrow, by our tests."], "caution": "Some of these results are doubtful; see the notes after them.", "values": {"host_band_gap_eV": 7.46, "stable_charges": null, "transition_levels": [{"charges": "+1/-1", "above_valence_band_eV": 3.76, "below_conduction_band_eV": 3.7}, {"charges": "-1/-3", "above_valence_band_eV": null, "below_conduction_band_eV": null}]}, "structure": {"cell": {"a": 5.469, "b": 13.925, "c": 4.85}, "sites": [["Si", "8b", 0.0971, 0.2023, 0], ["C", "4a", 0, 0, 0.0489], ["N", "8b", 0.0286, 0.0856, 0.0551], ["N", "8b", 0.1257, 0.2281, 0.6543]], "relaxed_in": "r²SCAN", "starting_structure": "a calculated one from the Materials Project"}, "ground_state": {"method": "r²SCAN", "program": "our DFT code", "energy_above_hull_meV_per_atom": 85, "magnetic_order": "none"}, "notes_on_the_results": {"notes": ["VASP then relaxed the perfect cell and six of the defect's structures in DD-RSH-CAM, on the same lattice. The perfect cell's atoms moved by up to 0.06 Å, which gained 0.23 eV, and the defect's structures were given the same moves beforehand. The valence-band top is the perfect cell's highest level, moved by r²SCAN's step from its k-point to the true top. The gap of 7.46 eV is DD-RSH-CAM's by our DFT code on r²SCAN's structure, plus the 0.02 eV by which relaxing widened it at the cell's k-point. DD-RSH-CAM's share of exact exchange falls from 100% at short range to 30% at long range, which is the inverse of the crystal's electronic permittivity, and is half way between at 0.4 Å.", "The study in r²SCAN has these doubts. At a charge of −3, but for the move of the conduction-band bottom to HSE06's, electrons are bound hardly more deeply than in the perfect crystal, if at all, and may lie on the host. So that charge isn't counted. By this method a hole also traps itself in the perfect crystal, by 0.30 eV, so no more than the rest of its depth binds it to the defect. Whether a charge more negative than −1 is stable isn't known, since that turns on an energy that this method can't give. The hybrid started only from its structures, so a level beside a charge of −3 isn't settled here either.", "With r²SCAN, VASP also relaxed the states that are stable or nearly so in a larger supercell, of 168 atoms whose images lie 13.9 Å apart, and corrected them likewise. That changed their energies by +0.04 eV at +1, +0.01 eV at 0, +0.04 eV at −1, +0.14 eV at −2 and +0.13 eV at −3. DD-RSH-CAM wasn't run in that cell, and its energies at those charges are given the same changes.", "As the Fermi level rises through the gap, the defect's charge seems to go from +1 to −1, then −3. (+1/−1) lies 3.76 eV above the valence-band top and 3.70 eV below the conduction-band bottom. It takes more than one electron at once (negative U), and there the charge 0 lies 0.38 eV higher. (−1/−3) isn't settled, and came out 6.34 eV above the valence-band top and 1.13 eV below the conduction-band bottom. It takes more than one electron at once (negative U), and there the charge −2 lies 0.11 eV higher.", "Counting from the valence-band top, the study from r²SCAN's energies, in HSE06's gap of 5.8 eV, has (+1/0) unsettled at 2.45 eV; (0/−1) at 2.60 eV; (−1/−3) at 5.23 eV. That puts (0/−1) 3.17 eV and (−1/−3) 0.54 eV below HSE06's conduction-band bottom. That study's energy at a charge of 0 isn't plain r²SCAN's, whose self-interaction tends to spread a carrier. The trapped hole's energy is taken from its orbital, as calculated in the same structure without that carrier. Not all of that study's levels are settled.", "At a charge of +1, it has 4 N at 1.73 to 1.75 Å, where Si had 4 N at 1.69 to 1.73 Å. At a charge of −1, it has 3 N at 1.89 Å, where Si had 4 N at 1.69 to 1.73 Å, and lies 0.3 Å off the site, and one N atom has moved 1.8 Å away from the defect's site. At a charge of −3, it has 2 N at 1.90 to 1.94 Å, where Si had 4 N at 1.69 to 1.73 Å, and lies 1.0 Å off the site, and one N atom has moved 2.3 Å away from the defect's site.", "The defect's own relaxation in DD-RSH-CAM gained 0.07 eV at +1, 0.10 eV at 0, 0.23 eV at −1, 0.12 eV at −2 and 0.15 eV at −3. With self-interaction taken out, the study in r²SCAN traps a hole 2.60 eV from the valence-band top, at a charge of 0. Methods can differ by half an eV or more on such a carrier, even on one structure.", "The following capture's numbers are only for information, and aren't settled, since one of its two states isn't counted as stable. At a charge of 0 the defect can capture an electron from the conduction-band bottom, which frees 4.09 eV. The atoms then move, by 4.0 amu^½ Å in mass-weighted distance, and give 1.73 eV to phonons, so the emission peaks at 2.36 eV. Of that relaxation, 0.25 eV is the correction for the cell's size, mostly for the ions' polarisation beyond it. The motion and its forces are only those within the cell. By the forces that set off that motion, the phonons' mean energy is 92 meV, and so the Huang–Rhys factor is 19. That makes the band 0.94 eV wide at half its height in the cold, and 0.96 eV at 300 K. The two states' parabolas cross 0.80 eV up, which is the classical barrier to capture without light. Any error in DD-RSH-CAM's gap passes into these energies. This capture is at the level (0/−1), 3.38 eV above the valence-band top and 4.09 eV below the conduction-band bottom. That isn't among the levels above, since the state at a charge of 0 misses being stable by 0.38 eV where it comes nearest. In that state, with one unpaired electron and 78% of the atoms' spin on one As and two N, it has 4 N at 1.82 to 2.00 Å, where Si had 4 N at 1.69 to 1.73 Å, and one N atom has moved 0.9 Å off its site."]}, "run_times": {"this_property": ["Our DFT code, r²SCAN DFPT permittivity and Born charges with their ground state (14 atoms, 75 k-points, 75-point k-mesh for the density and further k-points of its own for the field's response): 8 s on 16 vCPUs (AMD EPYC).", "Our DFT code, RPA@r²SCAN dielectric matrix at one q-point with its ground state (14 atoms, 6 k-points, 770 empty bands, 150 eV screening cutoff): 28 s on 16 vCPUs (AMD EPYC).", "Our DFT code, DD-RSH-CAM single point (14 atoms, 36 k-points): 24 s on 16 vCPUs (AMD EPYC).", "Our DFT code, DD-RSH-CAM's screened stand-in single point with band energies (14 atoms, 36 k-points, bands at 5 k-points): 42 s on 16 vCPUs (AMD EPYC).", "Our DFT code, r²SCAN single point (14 atoms, 75 k-points): 8 s on 4 vCPUs (AMD EPYC).", "Our DFT code, HSE06 single point with band energies (14 atoms, 36 k-points, bands at 5 k-points): 26 s on 16 vCPUs (AMD EPYC).", "Our DFT code, r²SCAN single point with band energies (14 atoms, 144 k-points, bands at 4 k-points): 12 s on 4 vCPUs (AMD EPYC).", "Our DFT code, r²SCAN DFPT Γ-point phonons, permittivity and Born charges with their ground state (14 atoms, 75 k-points, 75-point k-mesh for the density and further k-points of its own for the field's response): 12 s on 16 vCPUs (AMD EPYC).", "pydefect, finite-size charge corrections, 46 runs: 1 to 5 s each on 4 vCPUs, summing to 1.8 min.", "Its runs, timed or not, include those on the perfect crystal, and the semilocal search for the defect's structures."]}}